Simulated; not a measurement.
{"formula": "NaFe3O5", "space_group": "Pnnm", "property": "refractive index and optical absorption", "method": {"name": "r²SCAN+U by independent particles, moved to HSE06's gap, without excitons, local fields, phonons or spin–orbit coupling", "program": "dft", "known_error": "We have no test on magnets, and in our tests on 54 other crystals with direct gaps over 1.2 eV, it missed the refractive index measured below the gap by 3% on average."}, "notes": ["In a magnet one shift for all transitions is crude, and those within an ion's own shell, which colour many such crystals, are missing.", "The onsets share the error of HSE06's gap. In our tests on 44 magnetic insulators of 3d metals, HSE06 missed the measured gap, mostly an edge of absorption, by 0.7 eV on average, and was usually too wide.", "The remaining notes are on the crystal's structure and ground state.", "In our tests on oxides, the gap in r²SCAN with a U missed measured ones by 0.5 eV on average, and was about as often too wide as too narrow.", "r²SCAN+U can choose the wrong magnetic order, or give one to a crystal that really has none."], "caution": "The crystal's structure or ground state is in some doubt; see the notes after the results.", "structure": {"cell": {"a": 10.299, "b": 12.552, "c": 3.015}, "sites": [["Na", "4g", 0.0205, 0.2381, 0], ["Fe", "2a", 0, 0, 0], ["Fe", "2d", 0, 0.5, 0.5], ["Fe", "4g", 0.2213, 0.6194, 0], ["Fe", "4g", 0.2612, 0.3628, 0], ["O", "4g", 0.1269, 0.4632, 0], ["O", "4g", 0.1641, 0.0797, 0], ["O", "4g", 0.2748, 0.7739, 0], ["O", "4g", 0.4118, 0.141, 0], ["O", "4g", 0.4328, 0.4029, 0]], "relaxed_in": "r²SCAN+U (U = 2.5 eV on Fe)", "starting_structure": "a calculated one from the Materials Project"}, "values": {"refractive_index_at_long_wavelengths": 2.18, "electronic_permittivity": 4.76, "refractive_index_at_589_nm": 2.31, "refractive_index_at_589_nm_by_polarisation": {"along a": 2.39, "along b": 2.24, "along c": 2.3}, "birefringence_at_long_wavelengths": 0.113, "birefringence_at_589_nm": 0.146, "abbe_number": null, "onset_of_direct_absorption_at_1_per_μm_eV": 2.86, "onset_above_band_gap_eV": 0.53, "onset_of_direct_absorption_at_10_per_μm_eV": 3.46, "direct_absorption_at_589_nm_per_μm": 0, "efficiency_of_an_ideal_solar_cell_0.5_μm_thick_by_direct_absorption_percent": 5.5}, "ground_state": {"method": "r²SCAN+U", "program": "dft", "energy_above_hull_meV_per_atom": 17, "magnetic_order": "antiferromagnetic"}, "notes_on_the_results": {"notes": ["Every transition is moved up by 0.92 eV, which makes the least direct gap 2.48 eV, as in HSE06. The band gap in HSE06 is 2.33 eV, and without phonons nothing is absorbed between the two.", "The transition across r²SCAN+U's least direct gap, at Γ, is forbidden or nearly so: its Kane energy 2|p|²/m is under 0.01 eV. The first transition at that point whose mean Kane energy is 1 eV or more lies 2.18 eV higher.", "Direct absorption that is under 1 per μm, but can still matter in a thick piece, begins at the least direct gap of 2.48 eV.", "The polarisations' onsets lie close together: their spread, from where one reaches 1 per μm to where all do, is 0.02 eV.", "Up to 9 eV, the mean ε₂, smoothed by 0.1 eV, has peaks of 6.0 at 5.2 eV and 5.4 at 6.4 eV.", "The mean index rises by 0.1282 from 656 to 486 nm, for an Abbe number of 10.2, which doesn't count, since the crystal absorbs at or near those wavelengths.", "Sunlight (AM1.5G) offers 8.5 mA/cm² above the band gap of 2.33 eV, of which a film 500 nm thick on a mirror, with no reflection at its front, absorbs 3.0 by direct transitions. With only the radiative loss of a perfect absorber with that gap, a film's efficiency would be 5.5%.", "The remaining notes are on the crystal's structure and ground state.", "The crystal's relaxation moved far from the starting structure."]}, "run_times": {"this_property": ["HSE06 single point with band energies (36 atoms, 24 k-points, bands at 6 k-points, spin-polarised): 56 s on 32 vCPUs (AMD EPYC).", "r²SCAN+U single point with independent-particle optics (36 atoms, 108 k-points, 54-point k-mesh for the optics, 326 bands, k·p interpolation between the k-points, spin-polarised): 2.8 min on 16 vCPUs (AMD EPYC).", "r²SCAN+U single point with independent-particle optics (36 atoms, 108 k-points, 1 k-point for the optics, 108 empty bands, spin-polarised): 1.8 min on 16 vCPUs (AMD EPYC).", "Together these used 1.7 vCPU-hours."]}}